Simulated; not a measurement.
{"formula": "CoAl2Se4", "space_group": "R-3m", "property": "refractive index and optical absorption", "method": {"name": "r²SCAN+rVV10 by independent particles, moved to HSE06's gap, without excitons, local fields, phonons or spin–orbit coupling", "program": "dft", "known_error": "We have no test on magnets, and in our tests on 54 other crystals with direct gaps over 1.2 eV, it missed the refractive index measured below the gap by 3% on average."}, "notes": ["HSE06 can open a false gap in a magnetic chalcogenide, pnictide or intermetallic compound of V, Cr, Fe, Co or Ni that is really a metal, or make a real gap far too wide: in one of our tests three times the measured one.", "The onsets share the error of HSE06's gap. In our tests on 44 magnetic insulators of 3d metals, HSE06 missed the measured gap, mostly an edge of absorption, by 0.7 eV on average, and was usually too wide.", "The remaining notes are on the crystal's structure and ground state.", "Without a U, the gap in r²SCAN+rVV10 of a compound with moments on an open d shell can be several times too narrow.", "r²SCAN+rVV10 can choose the wrong magnetic order, or give one to a crystal that really has none.", "r²SCAN puts the magnetic metals Cr, Fe and Co too low in energy beside many of their compounds, so this crystal's energy above the hull may be too high."], "caution": "Some of these results are doubtful; see the notes after them.", "values": {"refractive_index_at_long_wavelengths": 2.47, "electronic_permittivity": 6.11, "refractive_index_at_589_nm": 2.67, "refractive_index_at_589_nm_by_polarisation": {"across c": 2.68, "along c": 2.63}, "birefringence_at_long_wavelengths": 0.044, "birefringence_at_589_nm": 0.107, "abbe_number": null, "onset_of_direct_absorption_at_1_per_μm_eV": 2.36, "onset_above_band_gap_eV": 0.37, "onset_of_direct_absorption_at_10_per_μm_eV": 3.19, "direct_absorption_at_589_nm_per_μm": 0.42, "efficiency_of_an_ideal_solar_cell_0.5_μm_thick_by_direct_absorption_percent": 15.9}, "structure": {"cell": {"a": 3.796, "c": 38.435}, "sites": [["Co", "3a", 0, 0, 0], ["Al", "6c", 0, 0, 0.2388], ["Se", "6c", 0, 0, 0.1229], ["Se", "6c", 0, 0, 0.2989]], "relaxed_in": "r²SCAN+rVV10", "starting_structure": "a calculated one from the Alexandria database"}, "ground_state": {"method": "r²SCAN+rVV10", "program": "dft", "energy_above_hull_meV_per_atom": 42, "magnetic_order": "antiferromagnetic", "kind_of_order_is_decided_in_this_method": false}, "notes_on_the_results": {"notes": ["Every transition is moved up by 1.39 eV, which makes the least direct gap 1.99 eV, as in HSE06. That is also its band gap.", "The transition across r²SCAN+rVV10's least direct gap is weak: its Kane energy 2|p|²/m is 0.01 eV, as a mean over polarisations (0.02 across c and 0.00 along c). The first transition at that point whose mean Kane energy is 1 eV or more lies 2.75 eV higher.", "Direct absorption that is under 1 per μm, but can still matter in a thick piece, begins at the least direct gap of 1.99 eV.", "Some polarisation reaches 1 per μm at 2.01 eV, and at 2.52 eV all of them do, a spread of 0.51 eV. By axis, it is first reached at 2.32 eV across c and 2.45 eV along c. In between, the strongest absorption falls back to 0.98 per μm, at 2.19 eV.", "Up to 9 eV, the mean ε₂, smoothed by 0.1 eV, has peaks of 1.4 at 2.6 eV, 3.2 at 3.8 eV and 14 at 7.2 eV.", "Light of 589 nm lies above the direct gap, so the index there is the real part of a complex one, which we haven't tested and which can change fast with the wavelength. The mean index rises by 0.1172 from 656 to 486 nm, for an Abbe number of 14.2, which doesn't count, since the crystal absorbs at or near those wavelengths.", "Sunlight (AM1.5G) offers 14.7 mA/cm² above the band gap of 1.99 eV, of which a film 500 nm thick on a mirror, with no reflection at its front, absorbs 10.3. With only the radiative loss of a perfect absorber with that gap, a film's efficiency would be 15.9%. That is as uncertain as the absorption near the edge.", "The shift exceeds the gap that it corrects, so the strength of the absorption near the edge is uncertain. Where that absorption is strong, the index is uncertain too, even at long wavelengths. In a magnet one shift for all transitions is crude, and those within an ion's own shell, which colour many such crystals, are missing. Its magnetic order, with its orbitals, has less symmetry than the given structure, and so adds to any difference between polarisations. Domains, or warmth, would average that part out. Local fields would lower the index and the absorption most for light polarised perpendicular to its layers. In our tests on four layered semiconductors, that index less the one within the layers was 0.2 to 0.6 too high, so a large birefringence may be half the real one, and a small one many times too small or of the wrong sign.", "The order of its spins splits polarisations that the given structure makes alike, so the spread of the onsets is unsure, and the birefringence may owe something to that order.", "The remaining notes are on the crystal's structure and ground state.", "The magnetic order is undecided, since the states that were compared may fill their orbitals differently.", "In its magnetic order, a distortion strains the crystal by up to 0.5% and shifts atoms by up to 0.02 Å, which is averaged out in the structure that is given."]}, "run_times": {"this_property": ["HSE06 single point with band energies (28 atoms, 12 k-points, bands at 5 k-points, spin-polarised): 81 s on 32 vCPUs (AMD EPYC).", "r²SCAN+rVV10 single point with independent-particle optics (28 atoms, 75 k-points, 313 bands, k·p interpolation between the k-points, spin-polarised): 3.4 min on 16 vCPUs (AMD EPYC).", "r²SCAN+rVV10 single point with independent-particle optics (28 atoms, 75 k-points, 1 k-point for the optics, 61 empty bands, spin-polarised): 1.9 min on 16 vCPUs (AMD EPYC).", "Together these used 2.1 vCPU-hours."]}}